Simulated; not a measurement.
{"formula": "Cs3Ce2NpTe6", "space_group": "C2/m", "property": "effective masses", "method": {"name": "r²SCAN+rVV10 without spin–orbit coupling or phonons, as the bare bands' conductivity masses, averaged over each edge's carriers at 300 K", "program": "The DFT code and BoltzTraP2 26.3.1"}, "notes": ["A carrier's mass is the harmonic mean over directions.", "The distance to the next band is the least at one k-point, among the states within 0.1 eV of the edge.", "The moments are held in their order, which a real crystal may have lost at 300 K. Another order, even of nearly the same energy, can halve or double a heavy mass.", "Values are capped at 50 mₑ. A heavier mass is only rough, and the interpolation's noise can make it far too light.", "In reality an actinide's 5f bands are much changed by spin–orbit coupling and by correlation, which are left out, so the figures for any edge that is made of them are only a rough guide.", "The remaining notes are on the crystal's structure and ground state.", "r²SCAN leaves the 4f electron of trivalent Ce at the Fermi level, which can make an insulator a metal. A partly filled 4f shell has several states in r²SCAN, and a calculation can end in one that is up to 0.1 eV per atom above the lowest.", "A partly filled 5f shell has several states in r²SCAN, and a calculation can end in one that is up to 0.1 eV per atom above the lowest, with another gap and another ranking of the magnetic orders.", "The ground state's moments on neptunium are the spins alone, without the orbital moments that spin–orbit coupling brings. The real moments on neptunium, and their order, may be quite different, or they may vanish.", "The ground state's band edges weren't searched for again with spin–orbit coupling, so its gap with that may be too wide. The ground state's two gaps alone don't show whether spin–orbit coupling has inverted the bands.", "With spin–orbit coupling a gap in r²SCAN+rVV10 is usually too narrow, unless the bands are inverted, so it needn't be nearer the real one than the gap without.", "r²SCAN+rVV10 can choose the wrong magnetic order, or give one to a crystal that really has none."], "caution": "Some of these results are doubtful; see the notes after them.", "structure": {"cell": {"a": 8.088, "b": 14.014, "c": 9.242, "beta": 106.96}, "sites": [["Cs", "2a", 0, 0, 0], ["Cs", "4g", 0, 0.3323, 0], ["Ce", "4h", 0, 0.1665, 0.5], ["Np", "2d", 0, 0.5, 0.5], ["Te", "4i", 0.2349, 0, 0.6963], ["Te", "8j", 0.2306, 0.3348, 0.6959]], "relaxed_in": "r²SCAN+rVV10", "starting_structure": "a calculated one from the Alexandria database"}, "values": {"electron_mass_mₑ": 27, "electron_masses_by_direction_mₑ": {"along a": 17, "along b": 19, "normal to the ab plane": "over 50"}, "electron_density_of_states_mass_mₑ": 14, "effective_density_of_conduction_states_at_300_K_per_cm3": 1.3e+21, "distance_to_the_next_conduction_band_of_its_spin_eV": 0.0, "hole_mass_mₑ": "over 50", "hole_masses_by_direction_mₑ": {"along a": "over 50", "along b": "over 50", "normal to the ab plane": "over 50"}, "hole_density_of_states_mass_mₑ": 14, "effective_density_of_valence_states_at_300_K_per_cm3": 1.3e+21, "distance_to_the_next_valence_band_of_its_spin_eV": 0.0}, "ground_state": {"method": "r²SCAN+rVV10", "program": "dft", "energy_above_hull_meV_per_atom": 0, "magnetic_order": "antiferromagnetic", "kind_of_order_is_decided_in_this_method": false}, "notes_on_the_results": {"notes": ["Electrons: 17.3 mₑ along a, 19.4 along b and over 470 normal to the ab plane, with a harmonic mean of 26.9. Their density-of-states mass, with all bands and valleys, is 13.8 mₑ. Two bands of one spin meet at the edge, to within 5 meV.", "Holes: 150 mₑ along a, 170 along b and over 100000 normal to the ab plane, with a harmonic mean of 230. Their density-of-states mass, with all bands and valleys, is 13.9 mₑ. At the edge's own wavevector, the next band of its spin lies 0.05 eV lower. Among the states within 0.1 eV of the edge, that vertical distance falls to zero.", "The gap of these bands, 0.96 eV, is well under HSE06's, 1.93, so their edges may be other states than the real ones, or have other shapes.", "The conduction band may be cerium's 4f, which r²SCAN misplaces.", "The magnetic cell is twice as large as the crystal's primitive cell. That folds the bands, so the next band can be the same one, brought from another wavevector.", "The remaining notes are on the crystal's structure and ground state.", "Beside the open 4f shell of trivalent Ce, the gap in r²SCAN+rVV10 usually opens at the 4f levels, and one of this size was typically a third of HSE06's in our tests."], "on_the_method": {"known_error": "We have no test on magnets or on bands as narrow as its electrons' and holes', whose masses depend strongly on the functional, and whose real carriers often hop as small polarons."}}, "run_times": {"this_property": ["r²SCAN+rVV10 single point with band energies, 7 runs (24 atoms, 50 k-points, spin-polarised): from 8.8 min (bands at 320 k-points) to 26 min (bands at 254 k-points) on 16 vCPUs, summing to 1.8 h.", "BoltzTraP2, band interpolation and Boltzmann transport (24 atoms, 29 bands, 628 irreducible k-points): 17 s on 4 vCPUs (AMD EPYC).", "Together these used 29 vCPU-hours."]}}